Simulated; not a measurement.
{"formula": "MgTe", "space_group": "P4/m", "property": "electric field gradients and quadrupole couplings", "method": {"name": "r²SCAN+rVV10", "program": "dft", "known_error": "In our tests on 74 crystals, 83 quadrupole couplings of various elements lay typically 10% from the measured ones, and within 25% four times in five, though small ones can be far off."}, "notes": ["The gradients are for atoms at rest. Vzz is the tensor's principal value of largest size. A coupling is the size of eQVzz/h, for the isotope's tabulated quadrupole moment Q (Stone, IAEA, INDC(NDS)-0833, 2021). A site's number counts its element's sites in the structure's order.", "Spin–orbit coupling is left out, which can move the gradients at and beside Te. In our tests it moved some heavy elements' by next to nothing, and Bi's in Bi₂Se₃ by over half.", "The remaining notes are on the crystal's structure and ground state.", "The gap in r²SCAN+rVV10 is typically 20 to 30% too narrow, by our tests.", "With spin–orbit coupling a gap in r²SCAN+rVV10 is usually too narrow, so it needn't be nearer the real one than the gap without."], "caution": "Some of these results are doubtful; see the notes after them.", "values": {"sites": {"Mg1": {"Vzz_1e21_V_per_m2": 0.69, "asymmetry": 0.15, "Vzz_axis": "at right angles to c (towards a neighbouring Te)", "isotope": "25Mg", "quadrupole_coupling_size_MHz": 3.3, "highest_NQR_line_MHz": 0.986}, "Mg2": {"Vzz_1e21_V_per_m2": 0.41, "asymmetry": 0.27, "Vzz_axis": "at right angles to c", "isotope": "25Mg", "quadrupole_coupling_size_MHz": 2.0, "highest_NQR_line_MHz": 0.591}, "Te1": {"Vzz_1e21_V_per_m2": -3.46, "asymmetry": 0.96}, "Te2": {"Vzz_1e21_V_per_m2": -10.1, "asymmetry": 0.62}}}, "structure": {"cell": {"a": 12.214, "c": 4.595}, "sites": [["Mg", "4j", 0.0726, 0.3822, 0], ["Mg", "4k", 0.1261, 0.7146, 0.5], ["Te", "4j", 0.1635, 0.5908, 0], ["Te", "4k", 0.1021, 0.2581, 0.5]], "relaxed_in": "r²SCAN+rVV10", "starting_structure": "a calculated one from the Alexandria database"}, "ground_state": {"method": "r²SCAN+rVV10", "program": "dft", "energy_above_hull_meV_per_atom": 120, "magnetic_order": "none"}, "notes_on_the_results": {"notes": ["Where the asymmetry is near 1, Vzz's sign and axis say little.", "The remaining notes are on the crystal's structure and ground state.", "The crystal lies 120 meV per atom above another structure of this formula, a measured one (COD 1538744) in space group P6_3mc."]}, "run_times": {"this_property": ["r²SCAN+rVV10 single point with electric field gradients (16 atoms, 72 k-points): 15 s on 16 vCPUs (Intel Xeon)."]}}